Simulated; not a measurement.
{"formula": "LaRhSn2", "space_group": "Cmcm", "property": "surface energy and work function", "of": {"face": "(0 0 1)", "termination": "half a plane of LaSn2, with Sn at 1.56 Å beneath it as cut"}, "method": {"name": "r²SCAN on a slab", "program": "dft", "known_error": "In our r²SCAN tests, work functions were 0.2 eV too low on average and up to 0.7 (37 faces of 16 crystals), and five elements' mean surface energies within 21% of measurement; compounds' are untested."}, "notes": ["The surface stress is rough: in our test on one face of a metal, it went from 0.8 to 1.9 N/m with the mesh and the thickness.", "The cut leaves half of one plane on each side, and a face that ends in a whole plane can have very different values.", "The cut breaks 19.9 La–Sn (3.27 to 3.71 Å), 7.5 La–Rh (3.48 to 3.55 Å), 7.5 Sn–Sn (3.12 to 3.35 Å) and 5.0 Rh–Sn (2.64 to 2.70 Å) bonds per nm², for the two new faces together.", "The slab is bare and stoichiometric. A learned potential (PET-OMat) chose its cut and starting positions, from which r²SCAN relaxed it. A reconstruction may have been missed, and no other thickness was tried.", "The values leave out spin–orbit coupling."], "values": {"surface_energy_J_per_m2": 1.23, "work_function_eV": 3.75, "tensile_surface_stress_averaged_over_directions_N_per_m": 1.4, "outer_atoms_move_out_from_slab_middle_A": {"Sn": {"least": -0.37, "greatest": 0.18}, "La": -0.17}}, "structure": {"cell": {"a": 4.666, "b": 17.208, "c": 9.7}, "sites": [["La", "4a", 0, 0, 0], ["La", "4c", 0, 0.2046, 0.25], ["Rh", "8f", 0, 0.353, 0.5035], ["Sn", "4c", 0, 0.4086, 0.25], ["Sn", "4c", 0, 0.5736, 0.25], ["Sn", "8f", 0, 0.1977, 0.589]], "relaxed_in": "r²SCAN", "starting_structure": "a calculated one from the Materials Project", "slab": {"atoms": 64, "thickness_A": 19.4, "surface_cell": {"a": 4.67, "b": 17.21, "gamma": 90.0}}}, "ground_state": {"method": "r²SCAN", "program": "dft", "energy_above_hull_meV_per_atom": 0, "magnetic_order": "none"}, "notes_on_the_results": {"notes": ["Another cut of this face gives 1.17 J/m², as the mean of its two sides."]}, "run_times": {"this_property": ["The learned potential PET-OMat, first guess at the structure, which DFT may not use (16 atoms): 7 s on 4 vCPUs (AMD EPYC).", "The learned potential PET-OMat, screening and relaxations of candidate slabs, 3 runs (at most 112 atoms): from 49 s (1 face) to 5.9 min (14 faces) on 16 vCPUs (AMD EPYC), summing to 8.2 min.", "r²SCAN relaxation in a fixed cell, 4 runs (cell with vacuum): from 2.3 min (80 atoms, 12 k-points, 8 steps) to 7.8 min (64 atoms, 24 k-points, 6 steps) on 16 vCPUs, summing to 18 min.", "r²SCAN single point, 8 runs: from 34 s (16 atoms, 588 k-points) to 4.8 min (64 atoms, 48 k-points, cell with vacuum) on 16 vCPUs, summing to 21 min.", "Together these used 13 vCPU-hours.", "These runs were for 4 cuts of its faces together."]}}